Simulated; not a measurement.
{"formula": "GaSe", "space_group": "P-6m2", "property": "lattice thermal conductivity", "of": {"temperature_K": 300}, "method": {"name": "the phonons' Boltzmann equation with three-phonon, four-phonon and isotope scattering, and wave-like tunnelling between branches, on forces from r²SCAN+rVV10", "program": "The DFT code, phono3py 4.13 and FourPhonon 1.3, with our own scripts for the force constants", "known_error": "In our test of r²SCAN+rVV10 near 300 K on 14 crystals of layers or chains, and none of molecules, it was typically a factor of 1.4 from the measured value, and mostly too high."}, "notes": ["The conductivity is a mean over directions, for the perfect lattice as it is at 0 K, whether or not that survives to this temperature.", "The force constants were fitted to the forces in 108 randomly displaced supercells, with Born charges found by perturbation theory with r²SCAN.", "Across weak bonds the value is the least sure: in three layered crystals, other random supercells moved it by 11 to 24%, and the ratio of the best direction to the worst by up to 37%.", "The strongest bonds set the cubic forces' share, which says little of a loosely held atom.", "The carriers' medians are weighted by the heat that each mode carries, and that of the free path needn't be the product of the other two. These medians follow whichever modes still carry the heat, so more scattering can raise them.", "The carriers' speed along a direction is only its part that way, and the figures that name no direction are of the mean.", "Branches are counted from the lowest at each wavevector.", "The phonons' mesh has 1,445 wavevectors, and a listed mode's share of the heat is that of all its equivalent wavevectors together. The modes nearest Γ also stand for the longer waves that the mesh misses, so their shares, and those of the lowest frequencies, depend on the mesh.", "The grains' walls are taken to scatter every phonon. The values by axis within one grain have the bulk crystal's tunnelling.", "An element's sites are numbered in the order in which the structure lists them.", "Wavevectors q are in the reciprocal axes of the conventional cell.", "The remaining notes are on the crystal's structure and ground state.", "The gap in r²SCAN+rVV10 is typically 20 to 30% too narrow, by our tests."], "values": {"conductivity_W_per_m_K": 18, "conductivity_by_axis_W_per_m_K": {"a": 26, "b": 26, "c": 1.7}, "isotopically_pure_conductivity_W_per_m_K": 19, "conductivity_in_100_nm_grains_W_per_m_K": 7.9, "conductivity_by_axis_within_one_100_nm_grain_W_per_m_K": {"a": 12, "b": 12, "c": 0.73}, "frequency_below_which_heat_is_carried_in_100_nm_grains_cm-1": {"50%": 65, "90%": 110}, "percent_of_heat_by_the_lowest_three_branches_in_100_nm_grains": 33, "lattice_thermal_diffusivity_mm2_per_s": 11, "isochoric_heat_capacity_MJ_per_m3_K": 1.59, "heat_carriers": {"median_free_path_nm": 140, "median_speed_km_per_s": 2.1, "median_lifetime_ps": 47, "percent_of_heat_capacity_that_carries_half_the_heat": 2.2}, "heat_carriers_along_the_best_direction": {"median_speed_km_per_s": 1.8, "median_lifetime_ps": 46, "percent_of_heat_capacity_that_carries_half_the_heat": 1.5}, "heat_carriers_along_the_worst_direction": {"median_speed_km_per_s": 1.2, "median_lifetime_ps": 81, "percent_of_heat_capacity_that_carries_half_the_heat": 0.19}, "frequency_below_which_heat_is_carried_cm-1": {"50%": 51, "90%": 103}, "percent_of_heat_by_frequency_cm-1": {"0 to 20": 11, "20 to 40": 22, "40 to 60": 29, "60 to 80": 17, "80 to 100": 9, "100 to 120": 9, "over 120": 2}, "percent_of_heat_by_branch": {"1": 11, "2": 15, "3": 13, "4": 16, "5": 16, "6": 10, "7 to 24": 19}, "modes_that_carry_the_most_heat": [{"branch": 2, "at": "q = (1/17, 0, 0)", "equivalent_wavevectors": 6, "frequency_cm-1": 17, "speed_km_per_s": 2.6, "lifetime_ps": 580, "percent_of_heat": 4.0}, {"branch": 4, "at": "q = (1/17, 0, 1/5)", "equivalent_wavevectors": 12, "frequency_cm-1": 28, "speed_km_per_s": 4.3, "lifetime_ps": 130, "percent_of_heat": 3.9}, {"branch": 4, "at": "q = (1/17, 0, 0)", "equivalent_wavevectors": 6, "frequency_cm-1": 27, "speed_km_per_s": 4.4, "lifetime_ps": 170, "percent_of_heat": 3.3}, {"branch": 2, "at": "q = (1/17, 0, 1/5)", "equivalent_wavevectors": 12, "frequency_cm-1": 18, "speed_km_per_s": 2.5, "lifetime_ps": 270, "percent_of_heat": 3.0}, {"branch": 5, "at": "q = (1/17, 1/17, 1/5)", "equivalent_wavevectors": 12, "frequency_cm-1": 45, "speed_km_per_s": 3.8, "lifetime_ps": 110, "percent_of_heat": 2.1}, {"branch": 5, "at": "q = (1/17, 0, 2/5)", "equivalent_wavevectors": 12, "frequency_cm-1": 30, "speed_km_per_s": 3.8, "lifetime_ps": 82, "percent_of_heat": 1.7}, {"branch": 3, "at": "q = (2/17, 1/17, 1/5)", "equivalent_wavevectors": 24, "frequency_cm-1": 43, "speed_km_per_s": 2.4, "lifetime_ps": 120, "percent_of_heat": 1.6}, {"branch": 5, "at": "q = (1/17, 1/17, 0)", "equivalent_wavevectors": 6, "frequency_cm-1": 45, "speed_km_per_s": 3.8, "lifetime_ps": 130, "percent_of_heat": 1.3}], "heat_capacity_weighted_anharmonic_linewidth_percent_of_frequency": 0.7, "cubic_forces_at_classical_thermal_displacements_percent_of_harmonic": 17, "four_phonon_percent_of_heat_carrying_phonons_scattering": 9, "tunnelling_percent_of_conductivity": 0}, "measured": ["Measured: thermal conductivity 16.2 W/(m K) (single crystal, in the basal plane, 300 K, read from curves of Guseinov & Rasulov 1966).", "Measured: thermal conductivity 2 W/(m K) (single crystal, along c, 300 K, read from curves of Guseinov & Rasulov 1966)."], "structure": {"cell": {"a": 3.755, "c": 16.06}, "sites": [["Ga", "2g", 0, 0, 0.0757], ["Ga", "2h", "1/3", "2/3", 0.4243], ["Se", "2g", 0, 0, 0.3523], ["Se", "2i", "2/3", "1/3", 0.1478]], "relaxed_in": "r²SCAN+rVV10", "starting_structure": "a measured one from the Crystallography Open Database"}, "ground_state": {"method": "r²SCAN+rVV10", "program": "dft", "energy_above_hull_meV_per_atom": 0, "magnetic_order": "none"}, "notes_on_the_results": {"notes": ["The conductivity would be 12% higher without four-phonon scattering, and 12% lower in the relaxation-time approximation.", "Our own correction for the longest sound waves, which phono3py's mesh samples poorly, gives 8% of the conductivity.", "By the fitted force constants, the lowest optical mode at Γ is 19 cm⁻¹, moving the atoms mostly perpendicular to c, with 52% of its kinetic energy on Se (26% on Se2 and 26% on Se1) and 48% on Ga (24% on Ga2 and 24% on Ga1); and the lowest mode of the waves that double the cell, at A, is 13 cm⁻¹, moving the atoms mostly perpendicular to c, with 53% of its kinetic energy on Se (52% on Se1) and 47% on Ga (47% on Ga2). Under 40 cm⁻¹ the fit can be off by tens of cm⁻¹, and can hide a weak instability.", "A separate calculation of its harmonic spectrum, by frozen waves, found no imaginary mode at its own wavevectors."]}, "run_times": {"this_property": ["Drawing of randomly displaced supercells: 1 s on 4 vCPUs (AMD EPYC).", "r²SCAN+rVV10 single point, 88 runs: from 7 s (32 atoms, 10 k-points) to 33 s (40 atoms, 24 k-points) on 16 vCPUs, summing to 19 min.", "r²SCAN+rVV10 single point, 24 runs (24 atoms): from 18 s (9 k-points) to 26 s (10 k-points) on 4 vCPUs (AMD EPYC), summing to 9.3 min.", "r²SCAN DFPT permittivity and Born charges with their ground state (8 atoms, 128 k-points, 432-point k-mesh for the density and further k-points of its own for the field's response): 27 s on 16 vCPUs (AMD EPYC).", "phono3py and FourPhonon, phonon Boltzmann transport with three-phonon scattering and randomly sampled four-phonon processes, after a fit of force constants to given forces (8 atoms, 1,445 three-phonon q-points): 2.5 min on 16 vCPUs (AMD EPYC).", "Together these used 6.4 vCPU-hours."]}}